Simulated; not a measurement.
{"formula": "NaCr(CO3)(SO4)", "space_group": "P2_1", "property": "magnetic ground state among collinear orders", "method": {"name": "r²SCAN+U (U = 1 eV on Cr)", "program": "dft", "known_error": "On oxides and halides with a U in our tests, it told rightly whether a magnet has a net moment or is an antiferromagnet in 158 of 184, missed measured ordered moments by 0.3 μB on average, and gave an order to 10 of 11 that really have none. Its competing phases and elements may have used any of our builds. Put on one zero, their energies agreed within 0.13 meV per atom in nine of ten, but about one magnetic run in fifty ended in another state."}, "notes": ["The moments are spins alone, and a site's is that within a sphere whose radius is about 0.4 of its atom's shortest bond.", "In our tests on oxides, the gap in r²SCAN with a U missed measured ones by 0.5 eV on average, and was about as often too wide as too narrow."], "caution": "Some of these results are doubtful; see the notes after them.", "structure": {"cell": {"a": 4.878, "b": 6.294, "c": 9.047, "beta": 92.25}, "sites": [["Na", "2a", 0.0269, 0, 0.3972], ["Cr", "2a", 0.254, 0.6009, 0.1646], ["C", "2a", 0.4179, 0.5922, 0.4152], ["S", "2a", 0.2873, 0.103, 0.0768], ["O", "2a", 0.1167, 0.1043, 0.9408], ["O", "2a", 0.1533, 0.6113, 0.3748], ["O", "2a", 0.2298, 0.2854, 0.1733], ["O", "2a", 0.2291, 0.9162, 0.1701], ["O", "2a", 0.4212, 0.6012, 0.9633], ["O", "2a", 0.43, 0.0958, 0.6998], ["O", "2a", 0.4988, 0.5706, 0.5451]], "relaxed_in": "r²SCAN+U (U = 1 eV on Cr)", "starting_structure": "a calculated one from the Alexandria database"}, "values": {"magnetic_order": "antiferromagnetic", "kind_of_order_is_decided_in_this_method": true, "net_moment_μB_per_formula_unit": 0.0, "site_moments_μB": {"Cr": [2.43, -2.43]}, "list_of_orders": [{"order": "the ground state's order (spins opposed in all of the Cr–Cr pairs at 4.88 Å, half at 4.93 Å and half at 7.17 Å)", "energy_meV_per_magnetic_atom": -1.7}, {"order": "spins opposed in none of the Cr–Cr pairs at 4.88 Å, half at 4.93 Å and half at 7.17 Å", "energy_meV_per_magnetic_atom": -1.6}, {"order": "spins opposed in none of the Cr–Cr pairs at 4.88 Å, all at 4.93 Å and all at 7.17 Å", "energy_meV_per_magnetic_atom": -1.3}, {"order": "spins opposed in all of the Cr–Cr pairs at 4.88 Å, all at 4.93 Å and all at 7.17 Å", "energy_meV_per_magnetic_atom": -1.3}, {"order": "parallel spins", "energy_meV_per_magnetic_atom": 0}]}, "ground_state": {"method": "r²SCAN+U", "program": "dft", "energy_above_hull_meV_per_atom": 66}, "notes_on_the_results": {"notes": ["By their coarse meshes of k-points, the list's energies can be several meV off.", "Spins are opposed in all of the Cr–Cr pairs at 4.88 Å and in half at 4.93 Å. The spins form alternating (110) layers, 3.9 Å apart.", "This is the lowest state found from 11 collinear starts. The list's distances and energies, per Cr, are from rougher runs with fewer k-points, on the structure relaxed from parallel spins. With the full k-points, and relaxed only where that promised a gain, this state lies 1.7 meV per Cr below parallel spins. Relaxing this order promised next to no gain, so its structure is the one to which the parallel start relaxed. The list leaves out further states, from −1.2 up."]}}